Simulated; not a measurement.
{"formula": "Ag2PbMnBr8", "space_group": "P2/m", "property": "plasma frequency and Fermi velocity", "method": {"name": "r²SCAN+U+rVV10 (U = 1.7 eV on Mn)", "program": "The DFT code and BoltzTraP2 26.3.1", "known_error": "In our tests on 28 metals, its plasma frequencies missed the measured ones by 13% in the median and were mostly too high, most of all in the magnets Fe and FeSn, at 1.7 and 2.6 times the measured."}, "notes": ["BoltzTraP2 interpolated the bands from 495 irreducible k-points. The sums over the Fermi surface are at 300 K, without spin–orbit coupling. The plasma frequency is Drude's, unscreened. All electrons are taken to have one mean free path λ, which isn't calculated. Correlations that make electrons heavier are left out.", "These figures depend on the U, and this method can leave a real Mott insulator metallic.", "These are the figures of the magnetic order that is given, and can change much with that order.", "The remaining notes are on the crystal's structure and ground state.", "r²SCAN+U+rVV10 can choose the wrong magnetic order, or give one to a crystal that really has none."], "caution": "The crystal's structure or ground state is in some doubt; see the notes after the results.", "structure": {"cell": {"a": 6.767, "b": 7.913, "c": 7.03, "beta": 114.58}, "sites": [["Ag", "2i", 0, 0.2543, 0], ["Pb", "1c", 0, 0, 0.5], ["Mn", "1f", 0, 0.5, 0.5], ["Br", "2m", 0.2522, 0, 0.2335], ["Br", "2n", 0.2335, 0.5, 0.2589], ["Br", "4o", 0.2712, 0.2739, 0.7497]], "relaxed_in": "r²SCAN+U+rVV10 (U = 1.7 eV on Mn)", "starting_structure": "a calculated one from the Alexandria database"}, "values": {"plasma_frequency_eV": 1.24, "rms_fermi_velocity_1e5_m_per_s": 1.7, "resistivity_times_mean_free_path_1e-16_ohm_m2": 59.6, "lowest_plasma_frequency_eV": 0.56, "highest_plasma_frequency_eV": 1.51, "resistivity_times_mean_free_path_along_best_axis_1e-16_ohm_m2": 40.4, "resistivity_times_mean_free_path_along_worst_axis_1e-16_ohm_m2": 213, "spin_polarisation_of_current_percent": 36}, "ground_state": {"method": "r²SCAN+U+rVV10", "program": "dft", "energy_above_hull_meV_per_atom": 48, "magnetic_order": "ferromagnetic"}, "notes_on_the_results": {"notes": ["The plasma frequency is 1.51 eV along [101], 1.42 along b and 0.56 at 2° from [10−1], with a root mean square of 1.24.", "The resistivity times λ is 40.4 × 10⁻¹⁶ Ω m² along [101], 47.9 along b and 213 at 2° from [10−1], with a harmonic mean of 59.6.", "The mean plasma frequency is 1.02 eV for the majority spin and 0.70 eV for the minority spin, which add in squares. In these sums the two spins have 0.48 and 0.10 states per eV and atom, with root-mean-square velocities of 1.54 and 2.34 × 10⁵ m/s. With one relaxation time, the current's spin polarisation is 36%, in favour of the majority spin.", "The remaining notes are on the crystal's structure and ground state.", "The crystal's relaxation moved far from the starting structure.", "The crystal comes out as a metal with its U, which suits insulators: a U favours moments, and an order of charges or orbitals that would open a gap can be missed."]}, "run_times": {"this_property": ["r²SCAN+U+rVV10 single point with band energies, 5 runs (12 atoms, 320 k-points, spin-polarised): from 24 s (bands at 184 k-points) to 1.9 min (bands at 495 k-points) on 16 vCPUs, summing to 6.0 min.", "BoltzTraP2, band interpolation and Boltzmann transport, 3 runs (12 atoms, 9 bands): from 3 s (184 irreducible k-points) to 4 s (495 irreducible k-points) on 4 vCPUs (AMD EPYC), summing to 11 s.", "Together these used 98 vCPU-minutes."]}}